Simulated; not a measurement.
{"formula": "C4H10BaN8O6", "space_group": "P-1", "property": "spin–orbit splittings at the band edges", "method": {"name": "r²SCAN with spin–orbit coupling", "program": "dft", "known_error": "In our tests on 11 semiconductors with no atom heavier than tellurium, r²SCAN's split-off energies were typically 5% under the measured ones (in Carrier and Wei, arXiv:cond-mat/0403409), while its gaps are usually too narrow, and its spin splittings have had only one test against measurement (Sakano et al., arXiv:1205.3005)."}, "notes": ["The bands, and so the gap, were made self-consistent with spin–orbit coupling, with no atom moved.", "The crystal has an inversion, which with time reversal keeps every level twofold, so no band's spins are split.", "Coordinates of k are in the reciprocal axes of the conventional cell.", "The remaining notes are on the crystal's structure and ground state.", "The gap in r²SCAN+rVV10 is typically 20 to 30% too narrow, by our tests."], "caution": "The crystal's structure or ground state is in some doubt; see the notes after the results.", "structure": {"cell": {"a": 7.588, "b": 7.676, "c": 12.245, "alpha": 62.3, "beta": 76.57, "gamma": 64.36}, "sites": [["Ba", "2i", 0.1937, 0.2068, 0.4752], ["C", "2i", 0.0321, 0.7005, 0.0495], ["C", "2i", 0.0771, 0.2302, 0.7824], ["C", "2i", 0.4105, 0.3711, 0.9101], ["C", "2i", 0.4599, 0.7032, 0.2532], ["O", "2i", 0.0001, 0.8954, 0.6536], ["O", "2i", 0.1878, 0.5448, 0.5143], ["O", "2i", 0.1831, 0.1363, 0.7167], ["O", "2i", 0.3426, 0.7923, 0.3196], ["O", "2i", 0.4459, 0.1826, 0.276], ["O", "2i", 0.4403, 0.8061, 0.5104], ["N", "2i", 0.0839, 0.5913, 0.2443], ["N", "2i", 0.1485, 0.5531, 0.1387], ["N", "2i", 0.1132, 0.1574, 0.908], ["N", "2i", 0.2776, 0.9464, 0.0725], ["N", "2i", 0.27, 0.9818, 0.9626], ["N", "2i", 0.2969, 0.5133, 0.8184], ["N", "2i", 0.3755, 0.4693, 0.7154], ["N", "2i", 0.435, 0.7709, 0.1287], ["H", "2i", 0.0451, 0.7127, 0.9568], ["H", "2i", 0.1085, 1.0199, 0.3087], ["H", "2i", 0.0849, 0.7796, 0.7209], ["H", "2i", 0.2513, 0.6289, 0.4425], ["H", "2i", 0.2494, 0.5113, 0.5879], ["H", "2i", 0.3739, 0.3016, 0.2041], ["H", "2i", 0.3885, 0.3616, 1.0026], ["H", "2i", 0.4131, 0.6898, 0.5837], ["H", "2i", 0.4246, 0.7922, 0.4377], ["H", "2i", 0.4315, 0.9045, 0.7511]], "relaxed_in": "r²SCAN+rVV10", "starting_structure": "a measured one from the Crystallography Open Database"}, "values": {"r²SCAN_gap_without_the_coupling_eV": 2.22, "r²SCAN_gap_with_the_coupling_eV": 2.22, "valence_top_at": "zone-boundary point k = (0.5, 0.5, 0.5)", "conduction_bottom_at": "zone-boundary point k = (0.5, 0.5, 0.5)", "valence_spin_splitting_meV": 0, "valence_spin_splitting_coefficient_α_eV_Å": 0, "conduction_spin_splitting_meV": 0, "conduction_spin_splitting_coefficient_α_eV_Å": 0}, "ground_state": {"method": "r²SCAN+rVV10", "program": "dft", "energy_above_hull_meV_per_atom": 249, "magnetic_order": "none"}, "notes_on_the_results": {"notes": ["Without the coupling, neither edge is a threefold level that lies clear of the other bands, so no split-off energy is given.", "The remaining notes are on the crystal's structure and ground state.", "The crystal's relaxation moved far from the starting structure."]}, "run_times": {"this_property": ["r²SCAN single point, 2 runs (58 atoms): 8 s (18 k-points) and 22 s (75 k-points) on 16 vCPUs (AMD EPYC).", "r²SCAN single point with band energies, 2 runs (58 atoms, 18 k-points): 16 s (bands at 32 k-points) and 33 s (bands at 88 k-points) on 16 vCPUs (AMD EPYC).", "r²SCAN+SOC single point with band energies (58 atoms, 18 k-points, with a search for the band edges over many further k-points): 42 s on 16 vCPUs (AMD EPYC).", "Together these used 32 vCPU-minutes."]}}